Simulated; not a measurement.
{"formula": "Cu5Au6Ge", "space_group": "Cmmm", "property": "Bader charges", "method": {"name": "r²SCAN, with Bader's analysis of the density", "program": "our DFT code", "known_error": "In our tests on over 100 crystals, our DFT code's and VASP's mean charges of an element differed by 0.01 e in the median, and by about 0.3 e at most, in perchlorates, where our DFT code's match a calculation with all the electrons."}, "notes": ["A Bader charge is not an oxidation state: in a salt it's usually smaller, and in an alloy it also counts how the atoms share the space.", "Our own script averages the atoms' charges, and gives any maximum of the density on a bond between two like atoms of a non-metal or metalloid to those atoms.", "Electrons between the atoms, as in an electride, count as an atom's unless the density has a maximum there.", "The values leave out spin–orbit coupling."], "structure": {"cell": {"a": 4.167, "b": 12.524, "c": 6.896}, "sites": [["Cu", "2a", 0, 0, 0], ["Cu", "4i", 0, 0.3332, 0], ["Cu", "4j", 0, 0.3287, 0.5], ["Au", "4l", 0, 0.5, 0.2429], ["Au", "8n", 0, 0.1685, 0.2449], ["Ge", "2d", 0, 0, 0.5]], "relaxed_in": "r²SCAN", "starting_structure": "a calculated one from the Alexandria database"}, "values": {"mean_charges_e": {"Cu": 0.37, "Au": -0.39, "Ge": 0.46}, "mean_basin_volumes_Å3": {"Cu": 11.1, "Au": 18.4, "Ge": 14.0}}, "ground_state": {"method": "r²SCAN", "program": "our DFT code", "energy_above_hull_meV_per_atom": 56, "magnetic_order": "none"}, "notes_on_the_results": {"notes": ["The remaining notes are on the crystal's structure and ground state.", "The crystal's relaxation began in space group P2/m with 12 atoms in the primitive cell, and ended within 0.03 Å of the higher symmetry of space group Cmmm."]}, "run_times": {"this_property": ["Our DFT code, r²SCAN single point with Bader charges (12 atoms, 480 k-points): 48 s on 16 vCPUs (Intel Xeon)."]}}